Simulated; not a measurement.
{"material": "amorphous SiO₂/largely crystalline HfO₂ with an oxide layer of 50% B and 50% P", "family": "dipole layers between amorphous silica and largely crystalline hafnia", "design": {"dopant": "P", "codopant": "B", "share": 50}, "added_cations_1e14_per_cm2": {"B": 3.63, "P": 3.63}, "method": "Learned potentials made this structure. NEP89 quenched the two films, and PET-MAD relaxed them, and then, with every mass set to 25 u, melted the middle of the stack at 5000 K, held it at 3200 K for 4.5 ps, cooled it to 1400 K in 9 ps and then to 100 K, and relaxed it. r²SCAN at 500 eV (PAW, Γ point, dipole correction) then relaxed it for up to 12 steps, towards 0.12 eV/Å. Atoms tagged 0 stayed where the potentials put them, and those tagged 2 moved as one body. The undoped stacks' and crystalline oxides' values were calculated beforehand in the DFT code, with the same PAW files. A threshold shift is the vacuum step of a blank, which is the same stack with a layer of HfO₂, less this stack's. In trials with P alone, no chain of bonds joined the silica to the hafnia in 3 of 16 cells. The shift of such a cell is that of two separate faces with the oxide between them, and not of a bonded gate stack.", "check_against_measurements": "This method missed its check: for six elements, differences between mean shifts were 0.32 V off, where 0.25 was allowed and predicting no change gives 0.44. That supports a large change's direction, and not its size. The other quantities are unchecked. No measured shift was compared for B. No measured shift was compared for P.", "limits": "There is no silicon channel, gate metal or fixed charge, and the layer was put at the interface by hand. The potentials have no explicit long-range electrostatics. PET-MAD's energies favour large dipoles more than r²SCAN's do, so it probably exaggerates differences between layers. The slab's free faces can set its gap. The melt's height is fixed by an assumed volume for each oxide, which the added thickness mostly repeats.", "note": "This is one small glass. Its step scatters from glass to glass by 0.6 to 1.2 V, depending on the layer, so only the mean of many is a prediction. A state's shares are as the DFT code divides it among the atoms, and another division would give other shares.", "zero_of_the_shifts": "The blank only adds HfO₂ to HfO₂, which should shift nothing, yet its vacuum step lies 0.26 ± 0.05 V from that of the stack with no layer, for an unknown cause. So the zero of these shifts is unsure by about that much, and those from the blank were mostly more negative than the measured ones.", "threshold_shift_of_all_cells_V": {"mean": -0.343, "standard_error": 0.113, "cells": 126, "mean_from_the_stack_with_no_layer": -0.078}, "r2SCAN": {"vacuum_step_hafnia_less_silica_eV": -1.087, "slab_gap_eV": 4.17, "highest_filled_state_shares": {"Si": 0.0, "O": 0.96, "Hf": 0.04, "B": 0.0, "P": 0.0}, "lowest_empty_state_shares": {"Si": 0.0, "O": 0.39, "Hf": 0.6, "B": 0.01, "P": 0.0}, "threshold_shift_V": -0.285, "largest_force_left_eV_per_angstrom": 0.062, "dopants": {"B": {"effective_coordination_number": 3.18, "oxygen_bond_angstrom": 1.393, "share_of_its_oxygens_on_Si": 0.18, "share_of_its_oxygens_on_Hf": 0.55}, "P": {"effective_coordination_number": 3.97, "oxygen_bond_angstrom": 1.538, "share_of_its_oxygens_on_Si": 0.12, "share_of_its_oxygens_on_Hf": 0.81}}, "Si_O_Si_bridges": 45, "oxygens_on_one_Si": 6, "O_O_bonds": 0}, "structure_from_the_learned_potentials": {"cell_angstrom": [10.5, 10.5, 29.0], "elements": "Si Si Si O Si O Si O O O O Si Si Si Si O O Si O Si Si O O Si O Si O O Si O O Si O Si O Si Si O Si Si Si O O O O O O O O Si O O O O Si O O O O O O O O O O O O O O O O O O Hf Hf O O O O O O O O O Hf O O O O O O O O Hf O O O Hf O Hf O O Hf O Hf Hf Hf O O O Hf O O Hf Hf O O Hf O O Hf Hf O O O Hf Hf O O Hf Hf O Hf O O O O Hf Hf O O Hf O O O O O O O O B O B B O B O O O P O P P O O O P O", "tags": "101111000111011101011101101001101000010001110000010101001001000001010111211112112111222122212111221211221122222222112222112121111211212112121221111111111111111111111111", "positions_angstrom": [[3.455, 7.857, 12.488], [4.583, 10.281, 5.999], [4.392, 6.399, 10.174], [0.905, 1.29, 10.829], [9.695, 8.551, 11.905], [8.146, 3.72, 10.01], [7.96, 3.932, 8.385], [3.571, 0.845, 5.241], [2.392, 4.998, 7.503], [1.565, 3.031, 12.954], [5.703, 7.044, 9.481], [8.105, 6.208, 11.438], [2.43, 1.911, 5.758], [2.007, 2.172, 11.659], [6.021, 4.25, 12.527], [3.352, 0.482, 9.771], [4.439, 0.126, 7.602], [4.314, 3.384, 10.117], [9.932, 1.533, 7.257], [8.536, 3.579, 11.599], [9.841, 0.968, 11.023], [4.273, 6.688, 11.748], [4.771, 2.489, 8.78], [3.594, 10.415, 11.263], [7.346, 3.344, 12.671], [3.667, 1.329, 8.404], [2.969, 6.848, 9.602], [2.744, 3.464, 5.33], [8.448, 7.494, 6.556], [8.344, 7.666, 12.121], [2.991, 1.035, 12.273], [3.612, 7.319, 6.286], [4.241, 7.21, 15.906], [7.721, 10.218, 5.818], [0.664, 5.128, 5.637], [2.115, 6.365, 8.335], [6.062, 6.389, 8.025], [5.282, 4.55, 13.922], [2.249, 4.91, 5.878], [8.604, 1.15, 8.111], [9.87, 1.815, 5.654], [4.481, 4.888, 9.65], [10.312, 8.166, 10.453], [8.506, 6.417, 9.856], [9.361, 3.34, 5.316], [0.924, 1.578, 5.189], [7.606, 2.42, 7.926], [9.434, 7.773, 7.834], [8.337, 8.736, 5.516], [9.847, 7.143, 9.255], [4.711, 6.505, 7.164], [5.123, 3.337, 11.513], [7.852, 10.403, 7.43], [9.545, 10.15, 11.931], [9.651, 4.77, 6.06], [9.295, 4.494, 7.632], [0.615, 6.212, 8.931], [6.132, 10.405, 5.472], [3.072, 6.178, 5.23], [9.157, 5.055, 11.966], [4.128, 8.732, 5.7], [7.008, 7.414, 7.25], [8.808, 6.131, 5.726], [6.715, 4.896, 8.014], [2.352, 7.602, 7.296], [0.078, 8.131, 13.232], [8.712, 0.802, 5.074], [2.836, 8.976, 11.478], [2.51, 1.845, 7.385], [9.034, 0.816, 9.631], [8.622, 8.057, 17.515], [2.763, 3.062, 10.509], [8.683, 1.638, 23.852], [1.055, 6.998, 19.564], [6.226, 0.186, 19.642], [9.781, 3.101, 18.827], [1.379, 7.291, 17.596], [8.653, 3.389, 21.898], [4.16, 10.113, 16.033], [10.12, 5.283, 20.179], [0.999, 8.624, 23.926], [5.067, 8.928, 20.224], [2.278, 7.042, 13.293], [1.822, 5.078, 18.844], [4.808, 5.126, 22.382], [8.687, 8.63, 23.862], [8.65, 10.378, 21.906], [1.812, 2.465, 17.966], [5.928, 3.38, 22.086], [3.438, 1.631, 23.864], [8.656, 6.888, 21.897], [3.837, 8.045, 18.49], [0.683, 6.883, 22.097], [0.076, 1.72, 17.206], [6.136, 7.344, 18.773], [7.82, 4.725, 19.304], [3.439, 8.622, 23.852], [7.397, 6.88, 23.479], [2.234, 10.172, 17.856], [10.063, 5.134, 22.384], [4.268, 2.928, 18.226], [6.122, 8.707, 15.698], [7.392, 3.384, 23.478], [3.404, 6.86, 21.904], [7.359, 6.351, 17.632], [3.007, 10.069, 19.781], [10.063, 8.629, 22.395], [3.398, 10.383, 21.908], [3.399, 3.371, 21.899], [3.437, 5.117, 23.858], [10.064, 1.632, 22.391], [0.997, 1.632, 23.921], [0.994, 5.132, 23.916], [7.395, 10.382, 23.486], [4.941, 4.252, 15.854], [1.421, 1.252, 15.757], [0.676, 3.382, 22.1], [2.148, 10.378, 23.496], [6.248, 8.627, 23.91], [0.677, 10.379, 22.112], [5.955, 3.612, 19.295], [1.927, 2.99, 14.9], [6.242, 5.131, 23.908], [9.535, 5.428, 17.778], [8.684, 5.138, 23.849], [3.391, 1.272, 17.158], [2.942, 8.568, 16.702], [9.405, 2.275, 11.85], [5.549, 1.843, 20.389], [2.147, 6.874, 23.489], [1.16, 5.341, 16.827], [9.918, 8.297, 19.601], [4.807, 1.631, 22.388], [3.816, 2.491, 15.536], [6.245, 1.637, 23.911], [2.533, 1.47, 20.119], [4.554, 4.663, 20.164], [4.815, 8.626, 22.386], [2.848, 3.389, 19.628], [5.923, 10.381, 22.102], [2.804, 4.729, 15.881], [2.147, 3.378, 23.487], [5.929, 6.876, 22.088], [1.917, 8.522, 20.323], [6.944, 1.88, 18.269], [6.475, 0.373, 16.418], [8.647, 1.731, 16.438], [7.918, 9.744, 19.208], [0.356, 3.608, 16.052], [6.623, 5.614, 11.764], [5.014, 8.004, 19.127], [4.443, 8.637, 13.489], [5.135, 9.81, 13.175], [5.57, 7.486, 15.756], [6.463, 2.842, 15.948], [5.588, 10.022, 15.525], [1.636, 8.638, 15.106], [5.959, 4.769, 17.607], [5.704, 10.499, 14.164], [1.112, 7.534, 14.213], [0.59, 6.364, 15.024], [9.349, 4.531, 19.062], [7.146, 1.712, 16.701], [4.614, 0.247, 18.543], [5.113, 10.218, 11.836], [9.968, 10.27, 17.931], [9.135, 9.112, 18.512], [6.475, 6.412, 15.852]]}, "structure_after_r2SCAN": {"cell_angstrom": [10.5, 10.5, 29.0], "elements": "Si Si Si O Si O Si O O O O Si Si Si Si O O Si O Si Si O O Si O Si O O Si O O Si O Si O Si Si O Si Si Si O O O O O O O O Si O O O O Si O O O O O O O O O O O O O O O O O O Hf Hf O O O O O O O O O Hf O O O O O O O O Hf O O O Hf O Hf O O Hf O Hf Hf Hf O O O Hf O O Hf Hf O O Hf O O Hf Hf O O O Hf Hf O O Hf Hf O Hf O O O O Hf Hf O O Hf O O O O O O O O B O B B O B O O O P O P P O O O P O", "tags": "101111000111011101011101101001101000010001110000010101001001000001010111211112112111222122212111221211221122222222112222112121111211212112121221111111111111111111111111", "positions_angstrom": [[3.558, 7.928, 12.444], [4.583, 10.281, 5.999], [4.409, 6.429, 10.144], [0.878, 1.342, 10.76], [9.709, 8.599, 11.86], [8.165, 3.738, 10.001], [7.96, 3.932, 8.385], [3.571, 0.845, 5.241], [2.392, 4.998, 7.503], [1.586, 3.187, 12.778], [5.71, 7.09, 9.457], [8.141, 6.234, 11.429], [2.43, 1.911, 5.758], [1.992, 2.235, 11.546], [6.025, 4.308, 12.455], [3.277, 0.492, 9.73], [4.439, 0.126, 7.602], [4.313, 3.424, 10.068], [9.932, 1.533, 7.257], [8.539, 3.606, 11.591], [9.824, 1.008, 11.011], [4.327, 6.728, 11.712], [4.771, 2.489, 8.78], [3.58, 10.477, 11.217], [7.319, 3.371, 12.624], [3.667, 1.329, 8.404], [2.966, 6.844, 9.606], [2.744, 3.464, 5.33], [8.448, 7.494, 6.556], [8.38, 7.694, 12.11], [2.964, 1.107, 12.208], [3.612, 7.319, 6.286], [4.425, 7.396, 15.743], [7.721, 10.218, 5.818], [0.664, 5.128, 5.637], [2.115, 6.365, 8.335], [6.062, 6.389, 8.025], [5.303, 4.713, 13.82], [2.249, 4.91, 5.878], [8.604, 1.15, 8.111], [9.87, 1.815, 5.654], [4.515, 4.924, 9.601], [10.312, 8.226, 10.403], [8.536, 6.429, 9.852], [9.361, 3.34, 5.316], [0.924, 1.578, 5.189], [7.606, 2.42, 7.926], [9.434, 7.773, 7.834], [8.337, 8.736, 5.516], [9.861, 7.159, 9.247], [4.711, 6.505, 7.164], [5.078, 3.395, 11.489], [7.852, 10.403, 7.43], [9.55, 10.192, 11.918], [9.651, 4.77, 6.06], [9.295, 4.494, 7.632], [0.621, 6.216, 8.938], [6.132, 10.405, 5.472], [3.072, 6.178, 5.23], [9.168, 5.074, 11.975], [4.128, 8.732, 5.7], [7.008, 7.414, 7.25], [8.808, 6.131, 5.726], [6.715, 4.896, 8.014], [2.352, 7.602, 7.296], [0.173, 8.194, 13.119], [8.712, 0.802, 5.074], [2.873, 9.024, 11.458], [2.51, 1.845, 7.385], [9.011, 0.829, 9.632], [8.841, 8.269, 17.25], [2.752, 3.097, 10.387], [8.935, 1.882, 23.577], [1.277, 7.23, 19.367], [6.448, 0.415, 19.371], [9.96, 3.314, 18.603], [1.605, 7.46, 17.395], [8.904, 3.632, 21.622], [4.332, 10.298, 15.816], [10.328, 5.511, 19.925], [1.25, 8.868, 23.65], [5.326, 9.154, 19.966], [2.388, 7.123, 13.262], [2.038, 5.288, 18.671], [5.059, 5.37, 22.106], [8.938, 8.874, 23.586], [8.902, 10.621, 21.63], [2.016, 2.72, 17.698], [6.179, 3.623, 21.81], [3.689, 1.874, 23.589], [8.907, 7.132, 21.621], [4.028, 8.287, 18.295], [0.934, 7.126, 21.821], [0.262, 1.938, 16.963], [6.333, 7.562, 18.485], [8.018, 4.942, 19.135], [3.69, 8.865, 23.577], [7.648, 7.123, 23.203], [2.42, 10.394, 17.63], [10.314, 5.378, 22.108], [4.492, 3.182, 17.926], [6.299, 8.906, 15.518], [7.643, 3.628, 23.203], [3.655, 7.104, 21.629], [7.568, 6.569, 17.359], [3.214, 10.299, 19.541], [10.315, 8.873, 22.12], [3.649, 10.627, 21.632], [3.65, 3.614, 21.623], [3.688, 5.361, 23.583], [10.315, 1.876, 22.115], [1.248, 1.876, 23.645], [1.245, 5.376, 23.641], [7.646, 10.625, 23.211], [5.058, 4.418, 15.748], [1.582, 1.442, 15.527], [0.927, 3.626, 21.824], [2.399, 10.621, 23.22], [6.499, 8.871, 23.634], [0.928, 10.623, 21.837], [6.189, 3.829, 19.07], [2.078, 3.173, 14.691], [6.494, 5.374, 23.632], [9.696, 5.608, 17.541], [8.935, 5.382, 23.573], [3.591, 1.472, 16.921], [3.107, 8.759, 16.513], [9.402, 2.302, 11.857], [5.729, 2.065, 20.113], [2.398, 7.117, 23.213], [1.324, 5.482, 16.674], [10.142, 8.519, 19.339], [5.058, 1.875, 22.112], [3.968, 2.67, 15.302], [6.496, 1.88, 23.636], [2.748, 1.706, 19.839], [4.791, 4.896, 19.894], [5.066, 8.869, 22.11], [3.082, 3.614, 19.369], [6.174, 10.624, 21.826], [2.946, 4.908, 15.697], [2.399, 3.622, 23.211], [6.18, 7.12, 21.812], [2.11, 8.776, 20.104], [7.164, 2.092, 18.032], [6.636, 0.588, 16.206], [8.829, 1.921, 16.176], [8.128, 9.946, 18.946], [0.502, 3.79, 15.825], [6.651, 5.644, 11.679], [5.234, 8.23, 18.882], [4.597, 8.746, 13.361], [5.249, 9.936, 13.013], [5.751, 7.682, 15.558], [6.631, 3.05, 15.73], [5.756, 10.207, 15.325], [1.743, 8.814, 14.952], [6.211, 4.985, 17.392], [5.858, 10.654, 13.954], [1.207, 7.669, 14.124], [0.666, 6.526, 14.949], [9.528, 4.743, 18.845], [7.334, 1.92, 16.458], [4.817, 0.472, 18.308], [5.133, 10.343, 11.683], [10.17, 10.481, 17.674], [9.346, 9.319, 18.248], [6.678, 6.624, 15.604]]}, "run_times": ["melt and quench of 2 cells with the learned potential PET-MAD, 64 runs (168 atoms): 2,124 to 6,098 s each on 4 vCPUs (AMD EPYC, Intel Xeon).", "r²SCAN relaxation, 128 runs (168 atoms): 118 to 1,279 s each on 16 vCPUs (AMD EPYC, Intel Xeon).", "HSE06 single point, 4 runs (168 atoms): 417 to 1,063 s each on 16 vCPUs (AMD EPYC, Intel Xeon)."]}